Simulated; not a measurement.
{"material": "amorphous Sb₃₃Ge₂₇Te₄₀", "nominal_atomic_percent": {"Ge": 27.0, "Sb": 33.0, "Te": 40.0}, "how_its_cells_were_made": "A learned potential (a NEP) cooled 6 melts of about 100 atoms (starting temperature 1200 K) at 0.7 to 2.1 K/ps, under 0.3 GPa, and another, PET-MAD, annealed them. VASP, in r²SCAN+rVV10 without spin, then relaxed each glass's atoms and volume at 0 K. The melts were cooled under a load, which was chosen to bring six trial glasses near their measured densities. So fast a quench leaves more disorder than a real glass has, and the composition may really crystallise or unmix.", "cell": "Number 5 of 6. One cell's values scatter about the glass's.", "atoms_in_the_cell": {"Ge": 26, "Sb": 32, "Te": 39}, "structure": {"method": "A learned potential's quench, last relaxed in r²SCAN+rVV10 by our DFT code.", "cubic_cell_side_angstrom": 14.589, "positions_angstrom": {"Ge": [[10.76, 3.73, 1.51], [8.23, 9.82, 9.77], [2.03, 13.59, 7.92], [14.5, 13.39, 12.61], [10.14, 2.85, 8.19], [11.93, 8.72, 4.98], [8.29, 1.17, 8.19], [13.86, 3.54, 8.45], [2.76, 2.2, 12.18], [1.07, 1.0, 5.61], [7.93, 12.22, 10.2], [12.12, 1.33, 14.13], [3.31, 8.61, 6.15], [5.53, 9.3, 7.1], [1.58, 2.93, 14.21], [5.36, 2.79, 6.8], [8.7, 11.97, 5.9], [0.84, 7.25, 8.62], [8.06, 3.84, 4.84], [9.0, 9.88, 7.38], [10.57, 11.99, 13.65], [4.65, 2.92, 3.03], [7.03, 11.69, 14.02], [5.79, 12.89, 9.14], [14.07, 11.53, 10.89], [8.42, 3.98, 2.38]], "Sb": [[11.32, 10.79, 3.36], [6.44, 2.03, 11.84], [4.33, 3.84, 10.79], [1.57, 4.88, 5.53], [4.41, 6.23, 12.44], [5.63, 9.03, 9.87], [13.83, 8.51, 13.02], [12.44, 14.31, 1.74], [12.97, 6.1, 11.69], [14.24, 10.5, 2.72], [3.09, 4.45, 1.34], [13.63, 3.61, 13.57], [1.0, 9.8, 6.99], [12.34, 1.48, 7.36], [14.53, 13.04, 4.12], [9.86, 8.41, 11.46], [5.57, 4.49, 14.41], [2.6, 12.2, 1.98], [5.81, 0.98, 9.21], [9.18, 5.07, 6.97], [5.11, 8.77, 0.58], [11.87, 7.7, 1.42], [3.88, 0.13, 1.33], [4.97, 10.63, 2.81], [1.15, 6.66, 14.22], [4.88, 10.52, 12.94], [13.26, 2.31, 10.9], [14.56, 8.3, 4.74], [11.15, 6.47, 9.37], [7.61, 8.08, 5.92], [12.14, 3.23, 5.08], [2.31, 8.8, 1.25]], "Te": [[3.55, 7.56, 3.68], [9.72, 2.3, 14.09], [3.4, 11.99, 9.67], [11.54, 9.15, 7.54], [6.02, 11.97, 6.64], [14.17, 12.62, 8.5], [11.97, 14.31, 12.01], [1.04, 5.56, 10.63], [1.16, 0.84, 10.63], [14.13, 6.01, 1.88], [5.51, 4.72, 4.82], [2.24, 11.96, 5.55], [10.65, 1.52, 3.41], [13.33, 11.85, 0.02], [6.88, 6.84, 11.23], [8.79, 9.76, 14.24], [7.05, 6.1, 1.63], [12.03, 12.61, 5.4], [10.35, 3.84, 10.61], [3.57, 0.83, 4.41], [0.06, 2.77, 3.81], [9.61, 13.5, 8.62], [6.82, 4.48, 8.41], [1.8, 2.86, 7.57], [7.45, 1.32, 5.64], [6.84, 1.89, 1.9], [11.45, 10.75, 10.84], [10.73, 6.64, 3.82], [8.19, 13.53, 12.47], [4.44, 0.22, 12.82], [8.13, 9.98, 3.94], [6.54, 12.75, 1.78], [9.89, 13.33, 1.41], [3.28, 6.44, 7.65], [10.58, 6.21, 14.07], [1.04, 9.39, 11.04], [13.74, 5.77, 6.78], [2.37, 11.5, 13.83], [1.16, 0.6, 0.6]]}}, "density": {"method": "The volume that VASP's r²SCAN+rVV10 gave after the learned potential's quench.", "known_error": "It was about 4% under the measured density in 32 chalcogenide glasses and films.", "g_per_cm3": 5.75}, "thermal_conductivity": {"method": "Calculated by the harmonic theory of Allen and Feldman, in r²SCAN+rVV10 without spin, by our plane-wave PAW DFT code. That relaxed the cell's atoms again at its volume, to 0.003 eV/Å, and found its force constants by perturbation theory, at 300 eV and Γ. They were interpolated to 4×4×4 wavevectors. The long-ranged forces of the Born charges are left out in this cell, where the filled and empty levels at that k-point, which may be a defect's, lie within 0.5 eV, and the levels there are smeared by 0.05 eV. A mode's diffusivity sums its couplings to the others by the heat flux, and we gave that sum's delta function a Gaussian's standard deviation of 0.31 meV, which is four spacings of the lower half of the modes. The modes have Bose–Einstein statistics, and the structure is frozen at every temperature. Anharmonicity, the long free paths of sound waves, any electrons' heat and a film's interfaces are left out.", "known_error": "It usually reads low, and it failed its check on changes. For about 35 chalcogenide glasses and films at room temperature, it gave a median of about 0.75 of the measured value, and 0.6 to 1.15 for eight in ten. Most bulk selenides read about 0.7, as did Ge₂Sb₂Te₅, the best-measured film, while one laboratory's films and two Te-rich glasses mostly read high. It followed the changes among bulk Ge–Ga–Se glasses, but among like tellurides it did worse than assuming none. Other temperatures are unchecked, and many such glasses soften or crystallise below 600 K.", "cautions": ["Some of these results are doubtful; see the notes after them."], "at_300_k_w_per_m_k": 0.154, "along_x_y_and_z_at_300_k_w_per_m_k": [0.15, 0.148, 0.163], "by_temperature_w_per_m_k": {"100 K": 0.145, "150 K": 0.15, "200 K": 0.152, "250 K": 0.153, "300 K": 0.154, "400 K": 0.154, "500 K": 0.154, "600 K": 0.155}, "notes_on_the_results": {"cautions": ["In this cell, some interpolated modes away from Γ are imaginary, and are left out.", "In this cell, halving or doubling the Gaussian changes the value at 300 K by 12%.", "In this cell, halving or doubling the Gaussian changes the value at 100 K by 13%."]}}, "notes_on_the_results": {"remarks": ["1 of the 6 melts showed Bragg peaks at first, and ended amorphous only when cooled again, faster."]}, "run_times": ["r²SCAN+rVV10 relaxation, perturbation theory and Allen–Feldman sums in our DFT code (97 atoms): 903 s on 16 vCPUs (AMD EPYC)."]}